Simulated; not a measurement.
{"formula": "Cu2RuO5", "space_group": "P4mm", "property": "effective masses", "method": {"name": "r²SCAN+rVV10 without spin–orbit coupling or phonons, as the bare bands' conductivity masses, averaged over each edge's carriers at 300 K", "program": "The DFT code and BoltzTraP2 26.3.1", "known_error": "We have no test on magnets, whose masses depend strongly on the functional."}, "notes": ["A carrier's mass is the harmonic mean over directions.", "The distance to the next band is the least at one k-point, among the states within 0.1 eV of the edge.", "The moments are held in their order, which a real crystal may have lost at 300 K. Another order, even of nearly the same energy, can halve or double a heavy mass.", "Values are capped at 50 mₑ. A heavier mass is only rough, and the interpolation's noise can make it far too light.", "The remaining notes are on the crystal's structure and ground state.", "r²SCAN binds monovalent Cu in oxides too weakly against divalent Cu and the metal, by about 0.1 eV for each Cu atom in our test against measurement. So it makes Cu₂O unstable against CuO and Cu, though the real one is stable.", "Without a U, the gap in r²SCAN+rVV10 of a compound with moments on an open d shell can be several times too narrow.", "r²SCAN+rVV10 can choose the wrong magnetic order, or give one to a crystal that really has none."], "caution": "Some of these results are doubtful; see the notes after them.", "values": {"electron_mass_mₑ": 1.1, "electron_masses_by_direction_mₑ": {"in the ab plane": 0.73, "along c": 44}, "electron_density_of_states_mass_mₑ": 2.3, "effective_density_of_conduction_states_at_300_K_per_cm3": 8.8e+19, "conduction_bottom_at": "M", "distance_to_the_next_conduction_band_of_its_spin_eV": 1.07, "hole_mass_mₑ": 0.53, "hole_masses_by_direction_mₑ": {"in the ab plane": 0.35, "along c": "over 50"}, "hole_density_of_states_mass_mₑ": 2.1, "effective_density_of_valence_states_at_300_K_per_cm3": 7.7e+19, "valence_top_at": "R", "distance_to_the_next_valence_band_of_its_spin_eV": 0.53}, "structure": {"cell": {"a": 5.375, "c": 4.867}, "sites": [["Cu", "2c", 0.5, 0, 0], ["Ru", "1a", 0, 0, 0.1896], ["O", "1a", 0, 0, 0.5296], ["O", "4d", 0.2285, 0.2285, 0.0364]], "relaxed_in": "r²SCAN+rVV10", "starting_structure": "a calculated one from the Alexandria database"}, "ground_state": {"method": "r²SCAN+rVV10", "program": "dft", "energy_above_hull_meV_per_atom": 179, "magnetic_order": "antiferromagnetic"}, "notes_on_the_results": {"notes": ["Holes, whose edge lies at R: 0.35 mₑ in the ab plane and over 820 along c, with a harmonic mean of 0.53. Their density-of-states mass, with all bands and valleys, is 2.12 mₑ. At the edge's own wavevector, the next band of its spin lies 0.67 eV lower. Among the states within 0.1 eV of the edge, that vertical distance falls to about 0.53 eV.", "HSE06 puts the conduction bottom at R, so the electrons' masses may differ from these.", "The gap of these bands, 0.67 eV, is well under HSE06's, 3.17, but HSE06 can overstate the gaps of such compounds, so either may be the nearer.", "The remaining notes are on the crystal's structure and ground state.", "The crystal's relaxation began in space group Cm with 8 atoms in the primitive cell, and ended within 0.03 Å of the higher symmetry of space group P4mm."]}, "run_times": {"this_property": ["r²SCAN+rVV10 single point with band energies, 6 runs (8 atoms, 250 k-points, spin-polarised): from 15 s (bands at 1 k-point) to 35 s (bands at 320 k-points) on 16 vCPUs (AMD EPYC), summing to 2.7 min.", "BoltzTraP2, band interpolation and Boltzmann transport (8 atoms, 4 bands, 714 irreducible k-points): 14 s on 4 vCPUs (AMD EPYC).", "Together these used 45 vCPU-minutes."]}}